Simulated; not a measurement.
{"film": "Ni2Si", "face": "δ-Ni₂Si(100)", "precursor": "NiCp2", "co_reactants": ["SiH3Cl"], "abbreviations": {"CpH": "cyclopentadiene, C5H6", "Cp": "cyclopentadienyl, C5H5"}, "about": "A calculated cycle of thermal atomic layer deposition (ALD), in growth on one face of the film itself, so it says nothing of nucleation on another material. Its values are calculated, and use a measurement only where they say so. The precursor and the process may never have been tried, and volatility wasn't calculated. * marks an adsorbed species, (g) a gas and (s) a solid. Formulas show which atoms are joined, and no multiple bonds.", "caveat": "In rev-vdW-DF2's tests of this slab with Cl, CO and an adatom, a finer k-mesh than the energies' moved an energy of adsorption by up to 0.007 eV (0.5%), a wider cell (where the site was the same) by 0.009 eV (0.7%), and more held layers by 0.07 eV (5.0%), where the percentages are of those energies' mean size. The film is taken to be this form of the crystal, though it may grow in another, or be amorphous.", "series": ["Thermal ALD on δ-Ni₂Si(100) with SiH3Cl, in which the metal's precursor changes", "Thermal ALD on δ-Ni₂Si(100) from NiCp2, in which the co-reactant changes", "Thermal ALD from NiCp2 and SiH3Cl, in which the film or its face changes"], "conditions": "NiCp2 at 10 Pa for 2 s, then SiH3Cl at 100 Pa for 10 s, each followed by 5 s in vacuum.", "method": {"slab": "The slab was cut from the crystal at rev-vdW-DF2's lattice (a = 5.016, b = 3.715, c = 7.040 Å), and is 6.9 Å thick, with its lowest 44% of atoms held and Ni outermost. In rev-vdW-DF2 it had the lowest surface energy, by only 1 to 3%, of 57 endings of 9 low-index faces that aren't polar, each in its smallest cell, at chemical potentials midway between those of the film's equilibria with its two neighbouring solids.", "dft": "Plane-wave PAW DFT in our DFT code. Each adsorbed fragment and each step was calculated alone on a slab about 11 to 14 Å wide. Learned potentials proposed poses and paths, and rev-vdW-DF2 gave the structures and the adsorbates' harmonic vibrations. r²SCAN+rVV10, optB88-vdW and RPBE are single points on those. optB88-vdW is close kin to rev-vdW-DF2, so their agreement shows little. RPBE has no dispersion, and can leave a molecule unbound on those structures, which acts as a false barrier to its landing, so its kinetics means little for bulky precursors.", "network": "The steps were listed by rule: the loss of each ligand, the scissions of small fragments, chosen transfers of H and of ligands, and the ways to volatile products. A step outside that list may be faster. A metal complex or silane that any of our cycles doses is taken only in the pose in which it lands, even where a step makes it on the face. Some have a form that is lower by 0.2 to about 2 eV, so such a step can be far too slow. A larger ligand breaks down only by the one or two routes that a rough search with the learned potential PET-MAD found easiest, and takes H in one order. That choice matters: for one Ru precursor, adding other cycles' carbon fragments cut the growth 7 to 600 times, and the precursor's own deposition thousands of times.", "rates": "Harmonic transition-state theory, on the adsorbates' own modes less a saddle's lowest, with those under 50 cm⁻¹ raised to that, and ideal gases with their full entropy. There's no tunnelling, and equivalent paths count once. Diffusion and a molecule's landing in its adsorbed state are assumed to have no barrier. An atom joins or leaves a solid, with no barrier, as a bare adatom. On a flat face a lone one usually lies well above the solid, so the last ligand may leave more easily at a real step or island. A metal atom can also do so with one of the face's O, as at a kink, and in a further run with one halogen. Either can give etching, which may or may not be real. Where DFT's layers of a compound film's own elements, or of Al or Zn, gather into islands, atoms also pass straight between those and the solids, which can speed etching as well as growth, though a step's values are a lone adatom's. Other atoms first have to leave theirs.", "simulation": "Our own mean-field rate equations, with 15 sites a nm² and nothing fitted to measurements, ran from the clean face for up to 100 cycles. Residues can go on building up for thousands, so even a growth that isn't marked as still changing may later fall, or stop. By-products never return, one with a metal, Si or B but no C or H leaves no faster than its vapour pressure in that functional allows (where it isn't also a reactant, and the calculated solids and 100 Pa of O2 can make it up; RPBE's is often many powers of ten above the others', and can give false etching), and the face keeps its structure. In a cycle, residues stay on top and block the face, and a solid that their chemical potentials favour is only noted. The precursor was also run by itself, on the steps that all its cycles on this face share, and once more with its metal's carbides, nitrides, oxides and phosphides free to grow and one atomic layer of the film within reach. Any carbon of its own can also become graphite, with no barrier, in a third such run, and in no other. In those three its own O, and its N except on a nitride, are crowded as its other fragments are. No other solid has a surface of its own, so the model can miss the growth of an oxide that ends a real window. The cycles ended sooner only where they repeated exactly, or were very slow to integrate. Any others are marked as still changing if their deposit varied by over 5% plus 0.005 atoms a nm² in the last 30, unless they swing. A swing's mean can depend on the time steps. The metal and each calculated compound of the film's two elements can grow, with no barrier to nucleation or to mixing, though a bare metal atom reaches a compound only through its pure solid, and one atomic layer of the earlier film can react in each cycle, or in the whole of a reactant's run by itself. Many windows rest on that depth. Si or B that nothing takes up stays adsorbed, so its dose limits itself by assumption. Bare foreign adatoms that are under 1e-20 a site name no solid, unless the face also holds islands of them, or bare carbon chains.", "crowding": "A fragment's binding weakens as in DFT's layers of it, or of one with the same two or more atoms other than H, and steeply beyond the densest, which a small cell can make too sharp for a large ligand. Any other, and NH3, is raised by the layer's spreading pressure times its van der Waals footprint, and if it's volatile by at most its binding. Any attraction in DFT's layers is left out, unless single atoms gather into islands. A gas with a calculated vapour pressure counts as volatile above 1e-4 Pa, a sharp switch that can itself start or stop the growth. Only this cycle's own layers lend their curves, so another cycle on this face may crowd the same fragment differently. A molecule that may lie on top of the layer takes almost no room, so one that evaporates slowly can pile up past a layer. A metal complex's saddle is raised as its reactants are, and any other by the mean of its two sides. There are no hydrogen bonds between unlike species, so NH3 and H2O are hindered too much. In 5678 of our rev-vdW-DF2 calculations of a fragment or a saddle in a layer of another, made after this rule was chosen, the mean rise was 0.52 eV, and 0.80 eV by this rule, whose mean error was 0.50 eV (77% of the rises' mean size). 40% of those layers were of O, CO, Cl or F, and 75% on pure metals. A full layer can jam, since a step's products need their whole size in it, which can give a false lack of growth. Growth can be very sensitive to those sizes: making one residue 7% smaller cut one cycle's a hundredfold, and giving fragments that differ only in H their own sizes, in place of one, moved some onsets by over 200 K, in several functionals alike. The model also assumes that H crowds only H, that bare metal atoms crowd only each other, that a co-reactant's own O, N, halogen, Si, B, Al or Zn species crowd only each other (but for O beside a halide or oxide precursor), and that all the rest crowd each other. In DFT's layers those groups do crowd each other. The assumption stands in for a real layer's defects and for reactions on top of it, so the groups' amounts can add up to more than a real face holds. One further run has a single group. Where a layer was calculated in two cells, and its lone fragment binds more strongly in the wider one than in the narrower, that gain is left out, as is any smaller repulsion."}, "checks_against_measurements": ["This model missed our pass mark against published processes (70% of each outcome right, and temperatures within 50 K, better than guessing their median and 75% in order). So did an earlier version, whose cases guided its changes. It ran at its own doses, on flat faces, and is fitted to no case, but wasn't built blind to any. Growth counted, self-limited or not, at any temperature that the paper tried, unless one foreign solid stayed favoured. The figures are rev-vdW-DF2's. Its new cases are too few for a pass. Of 6 processes that grew the metal, it grew it in 3, but all of those are just old cases with one more dose. In 6 that grew an oxide or a nitride, it grew no metal, but nothing else either. For 7 precursors, its temperatures of decomposition were a mean 219 K from the published ones (42% of the absolute temperature; +162 K with its sign), or 120 K (23%; +40 K) if their carbon can become graphite, against 85 K for guessing their median. Many of the published ones are only upper bounds, and one is disputed. On the old cases, which are no test of the changes, it grew the metal in 19 of the 24 that did (RPBE in 4, and rev-vdW-DF2 in 2 if every adsorbate crowds every other), and wrongly in 3 of the 11 that didn't. It was off by 78 K (16%; +58 K) in 18 lowest reported temperatures of growth, against 47 K for guessing, and by 267 K (50%; +255 K) in 8 of decomposition, or 126 K (24%; +37 K) with graphite, against 86 K. Temperatures outside 50 to 650 °C count as those ends, and without graphite 9 of the 15 precursors didn't decompose below 650 °C. Most of the processes that grew the metal burn the ligands of Ru, Rh or Ir, and none confirms the model's growth from a chloride, or of a silicide or an aluminide.", "Against the tabulated enthalpies of 26 whole reactions of 12 precursors (halides, carbonyls and RuO₄), for each molecule of precursor, the mean absolute error was 1.57 eV (47% of the mean size) in rev-vdW-DF2, 1.59 (47%) in r²SCAN+rVV10, 1.94 (57%) in optB88-vdW and 1.76 (52%) in RPBE. Every one was too far uphill in every method, so the methods' spread doesn't show this error. VASP repeated three of them in all but RPBE, and was a further 0.05 to 0.36 eV uphill (2% to 13% of the error). In rev-vdW-DF2, 93 differences between them of over 0.3 eV (5.1 on average) were 15% off, and 95% had the right sign. So rev-vdW-DF2 missed our pass mark (0.5 eV and 15%). For 3 that burn two precursors' ligands, the mean absolute error was 5.53 eV (8.9% of the mean size) in rev-vdW-DF2, 4.46 (7.1%) in r²SCAN+rVV10, 5.67 (9.1%) in optB88-vdW and 4.88 (7.8%) in RPBE. So rev-vdW-DF2 missed our pass mark (the same).", "Against 15 barriers of small molecules on Ru, Rh, Ir and NiAl, derived from measurements (three are those of functionals that match molecular beams, one of them RPBE), the mean absolute error was 0.41 eV (46% of the mean size) in rev-vdW-DF2, 0.50 (55%) in r²SCAN+rVV10, 0.35 (39%) in optB88-vdW and 0.16 (18%) in RPBE. On average rev-vdW-DF2 put the 7 from the gas 0.56 eV (77%) too low, the 5 splittings on the surface 0.29 eV (31%) too low and the 3 recombinations 0.28 eV (22%) too high. In rev-vdW-DF2, 29 differences between them of over 0.2 eV (0.87 on average) were 58% off, and 86% had the right sign. So rev-vdW-DF2 missed our pass mark (0.2 eV and 25%, with differences under 50% off and 85% right in sign). RPBE met it. Trends between faces are barely tested. No measured case had a halogen, a precursor or a large ligand, or was on Mo or a silicide.", "Against 9 binding energies of H, O and small molecules on Ru, Rh and Ir, derived from measurements, the mean absolute error was 0.33 eV (29% of the mean size) in rev-vdW-DF2, 0.49 (43%) in r²SCAN+rVV10, 0.33 (29%) in optB88-vdW and 0.29 (25%) in RPBE. In rev-vdW-DF2, all of them were too strong. RPBE's error is mostly that of NH₃ and two alkanes, which it binds too weakly or not at all. In rev-vdW-DF2, 7 differences between them of over 0.2 eV (0.61 on average) were 25% off, and 100% had the right sign. So rev-vdW-DF2 missed our pass mark (0.2 eV and 25%, with differences under 50% off and 85% right in sign). Trends between faces are barely tested. No measured case had a halogen, a precursor or a large ligand, or was on Mo or a compound."], "this_network": {"fragments": 72, "steps": {"with a saddle": 94, "with no saddle on their lowest proposed path": 2, "with an estimated top": 1, "dropped, since a fragment of theirs falls apart by itself": 1}, "layers": 14}, "how_steps_are_given": "Each functional's list is the reaction energy and the barrier (electronic, in eV), and log10 of the rate constant per second at 200, 300 and 400 °C. All are for the bare face, and count from reactants that lie apart, so crowding changes them. A rate is the constant times each reactant's coverage, and a landing's is for one site at its dose's pressure. The bonds and the prefactor are rev-vdW-DF2's, and the prefactor goes with the electronic barrier at 300 °C. The lists of fastest steps rank only scissions, chosen transfers and desorption, and not additions or most other reverse steps, which may be faster.", "cycle": {"simulation": "rev-vdW-DF2's at 400 °C", "outcome": "no growth of Ni2Si, with solid SiC favoured", "route": "A closed route for one unit of film, which doesn't run at any useful rate. It's pieced together from the commonest steps in any of that simulation's cycles, with a preference for taking up a co-reactant and for ordinary by-products.", "net": {"reaction": "2 NiCp2(g) + 3/2 SiH3Cl(g) → Ni2Si(s) + 4 CpH(g) + 1/2 SiHCl3(g)", "electronic energy, and free energy at 200, 300 and 400 °C with each gas at 1 bar, in eV": {"rev-vdW-DF2": [-3.73, -4.17, -4.31, -4.43], "r²SCAN+rVV10": [-2.95, -3.39, -3.53, -3.65], "optB88-vdW": [-3.5, -3.94, -4.08, -4.2], "RPBE": [-3.5, -3.95, -4.09, -4.21]}, "agreement": "The functionals agree on the sign at 300 °C, where they differ by up to 0.78 eV, or 19% of its mean size.", "by_other_methods": {"about": "Enthalpy at 298 K, partly from measurement. The gases and the solid's free atoms are in each method, in Gaussians, with rev-vdW-DF2's vibrations. The atoms condense by their elements' measured enthalpies of sublimation (CRC Handbook, 2000), and a compound forms from its elements in rev-vdW-DF2. It has no spin–orbit coupling, whose lowering of a heavy atom would put deposition further downhill. No rate or simulation uses it. Against the tabulated enthalpies of 12 reductions of gaseous halides and oxides by H₂, the mean absolute error was 0.46 eV (20% of the mean size) in ωB97M-V, 0.55 (23%) in ωB97M(2) and 0.35 (15%) in CCSD(T). So ωB97M-V missed our pass mark (0.5 eV and 15%). On the 26 reactions by which the slabs' methods were checked, the mean absolute error was 0.72 eV (21% of the mean size) in ωB97M-V, 0.85 (25%) in ωB97M(2) and 0.32 (9.4%) in CCSD(T). On the 3 that burn ligands, the mean absolute error was 1.68 eV (2.7% of the mean size) in ωB97M-V, 1.68 (2.7%) in ωB97M(2) and 0.32 (2.1%) in CCSD(T) (on the 1 that gave a value). No scored case had Rh or Ir. The double hybrid ωB97M(2) can break down on Ni and Co complexes: it gives 4.0 eV for Ni(CO)4 → Ni + 4 CO, over twice CCSD(T)'s 1.9. No scored case had Co.", "enthalpy_at_25_°C_eV": {"CCSD(T)": -2.24, "ωB97M-V": -3.42, "ωB97M(2)": -1.54}}}, "doses": [{"dose": "NiCp2", "sum": "2 NiCp2(g) + 5 Si* → Ni2Si(s) + 4 cyclo[CH(Si)CHCHCHCH]*", "steps": [{"step": "NiCp2(g) → NiCp2*", "times": "2", "rev-vdW-DF2": [-1.74, 0.0, 3.8, 3.7, 3.7], "r²SCAN+rVV10": [-1.61, 0.0, 3.8, 3.7, 3.7], "optB88-vdW": [-1.68, 0.0, 3.8, 3.7, 3.7], "RPBE": [-0.43, 0.0, 2.8, 2.1, 1.7]}, {"step": "NiCp2* → Ni(Cp)* + (Cp)*", "times": "2", "note": "Its top is the highest of several saddles.", "rev-vdW-DF2": [-2.47, 0.64, 7.1, 8.1, 8.8], "r²SCAN+rVV10": [-2.49, 0.71, 6.3, 7.5, 8.3], "optB88-vdW": [-2.37, 0.72, 6.3, 7.5, 8.3], "RPBE": [-1.6, 1.12, 2.0, 3.9, 5.2], "bonds_at_the_saddle": "Ni–C 2.04 Å", "log10_prefactor": 13.8}, {"step": "Ni(Cp)* → Ni* + (Cp)*", "times": "2", "rev-vdW-DF2": [0.34, 0.6, 6.6, 7.8, 8.6], "r²SCAN+rVV10": [0.47, 0.65, 6.0, 7.3, 8.2], "optB88-vdW": [0.32, 0.58, 6.8, 7.9, 8.7], "RPBE": [0.31, 0.54, 7.2, 8.2, 9.0], "bonds_at_the_saddle": "Ni–C 2.86 Å", "log10_prefactor": 13.0}, {"step": "(Cp)* + Si* → cyclo[CH(Si)CHCHCHCH]*", "times": "4", "rev-vdW-DF2": [-0.32, 0.34, 8.3, 9.0, 9.5], "r²SCAN+rVV10": [-0.57, 0.21, 9.8, 10.2, 10.5], "optB88-vdW": [-0.26, 0.37, 8.0, 8.7, 9.3], "RPBE": [-0.25, 0.37, 8.0, 8.7, 9.3], "bonds_at_the_saddle": "Si–C 2.94 Å", "log10_prefactor": 12.0}, {"step": "Ni* → Ni(s)", "times": "2", "reaction_energy_eV": {"rev-vdW-DF2": -0.06, "r²SCAN+rVV10": -0.2, "optB88-vdW": -0.02, "RPBE": 0.08}}, {"step": "2 Ni(s) + Si* → Ni2Si(s)", "reaction_energy_eV": {"rev-vdW-DF2": -1.16, "r²SCAN+rVV10": -1.23, "optB88-vdW": -1.06, "RPBE": -1.04}}]}, {"dose": "SiH3Cl", "sum": "4 cyclo[CH(Si)CHCHCHCH]* + 3/2 SiH3Cl(g) → 4 CpH(g) + 1/2 SiHCl3(g) + 5 Si*", "steps": [{"step": "cyclo[CH(Si)CHCHCHCH]* → (Cp)* + Si*", "times": "4", "rev-vdW-DF2": [0.32, 0.67, 6.6, 7.9, 8.7], "r²SCAN+rVV10": [0.57, 0.78, 5.4, 6.9, 7.9], "optB88-vdW": [0.26, 0.63, 7.0, 8.2, 9.0], "RPBE": [0.25, 0.62, 7.1, 8.3, 9.1], "bonds_at_the_saddle": "Si–C 2.94 Å", "log10_prefactor": 13.7}, {"step": "SiH3Cl(g) → SiH3Cl*", "times": "3/2", "rev-vdW-DF2": [-1.84, 0.0, 5.0, 5.0, 4.9], "r²SCAN+rVV10": [-2.12, 0.0, 5.0, 5.0, 4.9], "optB88-vdW": [-1.7, 0.0, 5.0, 5.0, 4.9], "RPBE": [-1.07, 0.0, 5.0, 5.0, 4.9]}, {"step": "SiH3Cl* → SiH2Cl* + H*", "times": "3/2", "rev-vdW-DF2": [-0.38, 0.04, 12.9, 13.0, 13.0], "r²SCAN+rVV10": [-0.49, 0.04, 12.9, 13.0, 13.0], "optB88-vdW": [-0.24, 0.05, 12.8, 12.9, 12.9], "RPBE": [-0.37, 0.05, 12.8, 12.9, 12.9], "bonds_at_the_saddle": "Si–H 2.10 Å", "log10_prefactor": 13.3}, {"step": "SiH2Cl* → SiHCl* + H*", "times": "3/2", "rev-vdW-DF2": [0.29, 0.3, 10.7, 11.2, 11.6], "r²SCAN+rVV10": [0.35, 0.35, 10.1, 10.8, 11.3], "optB88-vdW": [0.3, 0.33, 10.4, 10.9, 11.3], "RPBE": [0.25, 0.28, 10.9, 11.4, 11.7], "bonds_at_the_saddle": "Si–H 2.27 Å", "log10_prefactor": 13.9}, {"step": "SiHCl* → SiCl* + H*", "times": "3/2", "rev-vdW-DF2": [0.13, 0.24, 11.1, 11.5, 11.8], "r²SCAN+rVV10": [0.31, 0.31, 10.4, 11.0, 11.4], "optB88-vdW": [0.12, 0.28, 10.7, 11.2, 11.5], "RPBE": [-0.11, 0.21, 11.4, 11.8, 12.0], "bonds_at_the_saddle": "Si–H 2.22 Å", "log10_prefactor": 13.6}, {"step": "(Cp)* + H* → CpH*", "times": "4", "rev-vdW-DF2": [-0.37, 0.68, 5.1, 6.4, 7.3], "r²SCAN+rVV10": [-0.43, 0.64, 5.4, 6.7, 7.5], "optB88-vdW": [-0.43, 0.73, 4.6, 5.9, 6.9], "RPBE": [-0.46, 0.71, 4.7, 6.1, 7.0], "bonds_at_the_saddle": "C–H 1.59 Å", "log10_prefactor": 12.3}, {"step": "CpH* → CpH(g)", "times": "4", "rev-vdW-DF2": [2.15, 2.15, -4.3, -0.4, 2.2], "r²SCAN+rVV10": [2.41, 2.41, -7.1, -2.7, 0.3], "optB88-vdW": [2.06, 2.06, -3.3, 0.3, 2.9], "RPBE": [0.99, 0.99, 8.1, 9.8, 10.9], "log10_prefactor": 18.5}, {"step": "SiCl* → Cl* + Si*", "rev-vdW-DF2": [-0.21, 0.32, 8.9, 9.5, 9.9], "r²SCAN+rVV10": [-0.26, 0.32, 9.0, 9.6, 10.0], "optB88-vdW": [-0.17, 0.35, 8.6, 9.2, 9.7], "RPBE": [0.03, 0.52, 6.8, 7.8, 8.4], "bonds_at_the_saddle": "Si–Cl 2.28 Å", "log10_prefactor": 12.3}, {"step": "SiCl* + Cl* → SiCl2*", "times": "1/2", "rev-vdW-DF2": [0.13, 0.24, 9.9, 10.3, 10.6], "r²SCAN+rVV10": [0.01, 0.18, 10.5, 10.8, 11.1], "optB88-vdW": [0.16, 0.25, 9.8, 10.2, 10.5], "RPBE": [0.35, 0.44, 7.7, 8.5, 9.1], "bonds_at_the_saddle": "Si–Cl 2.75 Å", "log10_prefactor": 12.4}, {"step": "SiCl2* + Cl* → SiCl3*", "times": "1/2", "rev-vdW-DF2": [0.22, 0.44, 7.8, 8.7, 9.2], "r²SCAN+rVV10": [0.31, 0.43, 7.9, 8.7, 9.3], "optB88-vdW": [0.08, 0.44, 7.7, 8.6, 9.2], "RPBE": [0.03, 0.42, 8.0, 8.8, 9.3], "bonds_at_the_saddle": "Si–Cl 2.92 Å", "log10_prefactor": 12.5}, {"step": "SiCl3* + H* → SiHCl3*, with no saddle by assumption", "times": "1/2", "note": "Many starts of SiHCl3* fell apart as they relaxed on the learned potential PET-MAD, so the simulation lets it split and rejoin with no saddle, beside any path that has one. DFT didn't test that.", "reaction_energy_eV": {"rev-vdW-DF2": 0.25, "r²SCAN+rVV10": 0.22, "optB88-vdW": 0.24, "RPBE": 0.23}}, {"step": "SiHCl3* → SiHCl3(g)", "times": "1/2", "rev-vdW-DF2": [1.57, 1.57, 0.3, 3.1, 5.0], "r²SCAN+rVV10": [1.81, 1.81, -2.3, 1.0, 3.2], "optB88-vdW": [1.52, 1.52, 0.9, 3.6, 5.4], "RPBE": [0.62, 0.62, 10.4, 11.4, 12.1], "log10_prefactor": 16.9}]}]}, "competing_reactions": {"fastest_steps_of_each_reactant_and_ligand": {"NiCp2*": [{"step": "NiCp2* → Ni(Cp)* + (Cp)*", "values": "as above"}, {"step": "NiCp2* → Ni(cyclo[CCHCHCHCH])(Cp)* + H*", "rev-vdW-DF2": [-2.35, 0.97, 4.0, 5.6, 6.8], "r²SCAN+rVV10": [-2.51, 1.0, 3.7, 5.4, 6.6], "optB88-vdW": [-2.1, 1.02, 3.5, 5.2, 6.4], "RPBE": [-1.34, 1.12, 2.4, 4.3, 5.7], "bonds_at_the_saddle": "C–H 1.98 Å", "log10_prefactor": 14.2}, {"step": "NiCp2* + H* → Ni(Cp)* + CpH*", "note": "Its top isn't a converged saddle, but is held where a learned potential's was.", "rev-vdW-DF2": [-2.84, 1.0, 3.3, 4.8], "r²SCAN+rVV10": [-2.92, 1.03, 3.2, 5.1, 6.4], "optB88-vdW": [-2.81, 1.17, 1.8, 3.9, 5.4], "RPBE": [-2.06, 1.32, 0.2, 2.6, 4.3], "log10_prefactor": 14.2}, {"step": "NiCp2* → NiCp2(g)", "rev-vdW-DF2": [1.74, 1.74, 0.0, 3.1, 5.3], "r²SCAN+rVV10": [1.61, 1.61, 1.4, 4.3, 6.3], "optB88-vdW": [1.68, 1.68, 0.7, 3.7, 5.7], "RPBE": [0.43, 0.43, 13.0, 13.1, 13.1], "log10_prefactor": 18.4}], "SiH3Cl*": [{"step": "SiH3Cl* → SiH2Cl* + H*", "values": "as above"}, {"step": "SiH3Cl* → SiH3* + Cl*", "rev-vdW-DF2": [-0.56, 0.6, 6.5, 7.6, 8.4], "r²SCAN+rVV10": [-0.7, 0.62, 6.4, 7.5, 8.3], "optB88-vdW": [-0.46, 0.64, 6.1, 7.3, 8.1], "RPBE": [-0.43, 0.66, 5.9, 7.1, 7.9], "bonds_at_the_saddle": "Si–Cl 3.14 Å", "log10_prefactor": 12.9}, {"step": "SiH3Cl* → SiH3Cl(g)", "rev-vdW-DF2": [1.84, 1.84, -2.5, 0.9, 3.2], "r²SCAN+rVV10": [2.12, 2.12, -5.4, -1.6, 1.1], "optB88-vdW": [1.7, 1.7, -1.0, 2.1, 4.2], "RPBE": [1.07, 1.07, 5.8, 7.7, 9.0], "log10_prefactor": 17.0}], "(Cp)*": [{"step": "(Cp)* → cyclo[CCHCHCHCH]* + H*", "rev-vdW-DF2": [0.65, 1.02, 2.5, 4.3, 5.6], "r²SCAN+rVV10": [0.5, 0.87, 4.2, 5.7, 6.7], "optB88-vdW": [0.74, 1.11, 1.6, 3.5, 4.9], "RPBE": [0.62, 1.07, 2.0, 3.9, 5.2], "bonds_at_the_saddle": "C–H 1.82 Å", "log10_prefactor": 13.3}, {"step": "(Cp)* → CHCHCHCHCH*", "rev-vdW-DF2": [0.86, 1.07, 1.0, 2.9, 4.3], "r²SCAN+rVV10": [0.86, 1.11, 0.6, 2.6, 4.0], "optB88-vdW": [0.87, 1.1, 0.7, 2.7, 4.1], "RPBE": [0.92, 1.13, 0.4, 2.4, 3.9], "bonds_at_the_saddle": "C–C 2.09 Å", "log10_prefactor": 12.4}]}, "the_precursor_alone": {"about": "One dose and purge of the precursor on the clean face at 400 °C, in rev-vdW-DF2's simulation.", "gases_given_off_less_taken_up_per_nm2": {"H2(g)": 3.5, "NiCp2(g)": -1.9, "C2H2(g)": 0.02}, "left_on_each_nm2": {"cyclo[CCCHCHCH]*": 2.9, "cyclo[CH(Si)CHCHCHCH]*": 0.53, "CHCHC*": 0.42, "C2*": 0.4, "Ni*": 0.35}, "one_of_its_routes": "12/7 Ni2Si(s) + NiCp2(g) → 1/7 Ni31Si12(s) + 2 cyclo[CCCHCHCH]* + 2 H2(g)", "steps": [{"step": "NiCp2(g) → NiCp2*", "values": "as above"}, {"step": "NiCp2* → Ni(Cp)* + (Cp)*", "values": "as above"}, {"step": "Ni(Cp)* → Ni(cyclo[CCHCHCHCH])* + H*", "times": "2", "rev-vdW-DF2": [0.58, 0.79, 6.1, 7.2, 8.1], "r²SCAN+rVV10": [0.54, 0.74, 6.5, 7.6, 8.4], "optB88-vdW": [0.72, 0.96, 4.2, 5.8, 6.8], "RPBE": [0.68, 0.96, 4.2, 5.7, 6.8], "bonds_at_the_saddle": "C–H 1.91 Å", "log10_prefactor": 14.2}, {"step": "Ni(cyclo[CCHCHCHCH])* → Ni* + cyclo[CCHCHCHCH]*", "times": "2", "rev-vdW-DF2": [0.41, 0.71, 4.7, 6.1, 7.0], "r²SCAN+rVV10": [0.43, 0.78, 4.0, 5.4, 6.5], "optB88-vdW": [0.34, 0.64, 5.4, 6.7, 7.5], "RPBE": [0.25, 0.64, 5.5, 6.7, 7.6], "bonds_at_the_saddle": "Ni–C 3.31 Å", "log10_prefactor": 12.3}, {"step": "Ni* + (Cp)* → Ni(Cp)*", "rev-vdW-DF2": [-0.34, 0.25, 9.7, 10.2, 10.6], "r²SCAN+rVV10": [-0.47, 0.18, 10.5, 10.9, 11.1], "optB88-vdW": [-0.32, 0.26, 9.6, 10.1, 10.5], "RPBE": [-0.31, 0.23, 9.9, 10.4, 10.8], "bonds_at_the_saddle": "Ni–C 2.86 Å", "log10_prefactor": 12.5}, {"step": "cyclo[CCHCHCHCH]* → cyclo[CCCHCHCH]* + H*", "times": "2", "rev-vdW-DF2": [0.2, 0.76, 6.9, 8.1, 8.9], "r²SCAN+rVV10": [0.19, 0.83, 6.1, 7.4, 8.3], "optB88-vdW": [0.21, 0.79, 6.6, 7.8, 8.7], "RPBE": [0.29, 0.81, 6.4, 7.7, 8.5], "bonds_at_the_saddle": "C–H 1.85 Å", "log10_prefactor": 14.8}, {"step": "2 H* → H2*", "times": "2", "rev-vdW-DF2": [-0.04, 0.4, 9.3, 10.1, 10.7], "r²SCAN+rVV10": [-0.05, 0.37, 9.7, 10.4, 10.9], "optB88-vdW": [-0.09, 0.4, 9.4, 10.2, 10.7], "RPBE": [-0.01, 0.47, 8.7, 9.6, 10.2], "bonds_at_the_saddle": "H–H 1.59 Å", "log10_prefactor": 13.7}, {"step": "H2* → H2(g)", "times": "2", "rev-vdW-DF2": [0.58, 0.58, 9.0, 9.9, 10.6], "r²SCAN+rVV10": [0.73, 0.73, 7.4, 8.6, 9.5], "optB88-vdW": [0.52, 0.52, 9.7, 10.5, 11.1], "RPBE": [0.37, 0.37, 11.2, 11.7, 12.1], "log10_prefactor": 15.0}, {"step": "Ni* → Ni(s)", "values": "as above"}, {"step": "31/7 Ni2Si(s) → 2/7 Ni31Si12(s) + Si*", "times": "0.3871", "reaction_energy_eV": {"rev-vdW-DF2": 0.79, "r²SCAN+rVV10": 0.94, "optB88-vdW": 0.69, "RPBE": 0.68}}, {"step": "Ni(s) + Si* → NiSi(s)", "reaction_energy_eV": {"rev-vdW-DF2": -0.54, "r²SCAN+rVV10": -0.59, "optB88-vdW": -0.5, "RPBE": -0.42}}, {"step": "31/19 NiSi(s) → 1/19 Ni31Si12(s) + Si*", "times": "0.6129", "reaction_energy_eV": {"rev-vdW-DF2": 0.09, "r²SCAN+rVV10": 0.13, "optB88-vdW": 0.09, "RPBE": -0.04}}]}, "by_thermodynamics": {"about": "Each reactant's most favourable overall reaction by itself or with the film, whatever its rate, among the calculated solids and this network's gases, by rev-vdW-DF2's free energy at 300 °C.", "NiCp2": {"reaction": "12/7 Ni2Si(s) + NiCp2(g) → 1/7 Ni31Si12(s) + 15/2 C(s) + 5/2 CH4(g)", "electronic energy, and free energy at 200, 300 and 400 °C with each gas at 1 bar, in eV": {"rev-vdW-DF2": [-5.71, -6.38, -6.51, -6.63], "r²SCAN+rVV10": [-5.51, -6.18, -6.31, -6.43], "optB88-vdW": [-5.83, -6.5, -6.63, -6.75], "RPBE": [-4.53, -5.2, -5.33, -5.45]}, "agreement": "The functionals agree on the sign at 300 °C, where they differ by up to 1.30 eV, or 21% of its mean size."}, "SiH3Cl": {"reaction": "3/4 Ni2Si(s) + SiH3Cl(g) → 3/2 NiSi(s) + 1/4 SiCl4(g) + 3/2 H2(g)", "electronic energy, and free energy at 200, 300 and 400 °C with each gas at 1 bar, in eV": {"rev-vdW-DF2": [-0.48, -0.79, -0.85, -0.9], "r²SCAN+rVV10": [-0.42, -0.73, -0.79, -0.85], "optB88-vdW": [-0.39, -0.7, -0.75, -0.81], "RPBE": [-0.24, -0.56, -0.61, -0.67]}, "agreement": "The functionals agree on the sign at 300 °C, where they differ by up to 0.24 eV, or 32% of its mean size."}}, "decomposition_in_the_gas": {"method": "Single points in Gaussian bases in our DFT code, on PBE0-D3(BJ) structures, for the single steps that a search with the learned potential OrbMol-v2 found likeliest. Saddles have transition-state theory's rates, and bonds that break without one a ceiling, from rejoining at every collision. The rates are for 10 Pa of the vapour in 100 Pa of N2, and are forward ones alone, so less is lost where the products rejoin. Surfaces, chains and routes of several steps aren't counted, and can be far faster. Against 5 measured rates of silanes' and aluminium alkyls' eliminations at high pressure, the rates were off by a mean factor of 18.1 in ωB97M-V, 19.8 in PBE0-D3(BJ) and 86.0 in r²SCAN-D4. As free-energy barriers, in ωB97M-V, 8 differences between them of over 0.2 eV (0.68 on average) were 29% off, and 100% had the right sign. So ωB97M-V missed our pass mark (tenfold, with differences under 50% off and 85% right in sign). No transition metal's rate was checked, nor the slowing at low pressure. These rates aren't in the simulation.", "NiCp2": {"fastest_at_400_°C": "NiCp2 → NiCp + Cp", "doubts": ["Some of these results are doubtful; see the notes after them."], "log10 of a ceiling on the calculated channels' forward rate per second at 200, 300 and 400 °C": {"ωB97M-V": [-16.3, -10.0, -5.5], "PBE0-D3(BJ)": [-17.3, -10.8, -6.2], "r²SCAN-D4": [-20.6, -13.5, -8.5], "ωB97M(2)": [-19.8, -12.8, -7.9], "CCSD(T)": [-20.6, -13.5, -8.5]}, "notes_on_the_results": {"doubts": ["ωB97M-V's energy of NiCp2 → NiCp + Cp is 38 kJ/mol below CCSD(T)'s 390 (both electronic), so the main value is unsure."]}}, "SiH3Cl": {"fastest_at_400_°C": "SiH3Cl → SiHCl + H2", "log10 of the calculated channels' forward rate per second at 200, 300 and 400 °C": {"ωB97M-V": [-16.1, -11.2, -7.7], "PBE0-D3(BJ)": [-14.9, -10.2, -6.9], "r²SCAN-D4": [-14.4, -9.8, -6.6], "ωB97M(2)": [-17.2, -12.1, -8.5], "CCSD(T)": [-16.5, -11.5, -8.0]}}}}, "simulated_growth": {"about": "Simulated every 25 °C. Growth is the metal's atoms a nm² in the last cycle, and counts from 0.15. It's unlimited, as in chemical vapour deposition, if it's over 30 or if a dose of the precursor by itself still deposits over a quarter as much after 200 to 1,900 s of it, on the shared steps, which lack any traps or routes that this cycle's add. That deposit may then still be changing, by tenfold or more. What one reactant deposits otherwise is named at about that share, and etching is a net loss of the metal. Such rates assume an endless supply of gas. Self-limited growth needn't be saturated, since the cycle may clear the residues that stop a reactant by itself. A window is where growth is self-limited, the metal's share of the deposit is within 9 at.% of the film's, the precursor doesn't go on depositing with its residues, and no foreign solid is named. One is named only if it's favoured at the end of every dose (in unlimited growth, of the precursor's), among the elements and the incomplete set of compounds, nearly all binary, that were calculated. The face also has to hold over one atom a nm² of each of its foreign elements, even if only in whole ligands, so a solid may be favoured within a window too. Of several, the one that gains most for each of its atoms is named, though another may be more stable. All four functionals put every checked deposition from a halide, a carbonyl or RuO4 too far uphill, by about half of its enthalpy's mean size, so a lack of growth, or etching, may be false even where they agree.", "doubt": "The precursor's carbon has no sink in the model's main runs, so any that stays shuts the face, and limits the growth by assumption. A lack of deposition by the precursor alone, or a window's upper end, is therefore no sign that it's stable. In the other limit, if its carbon can also become graphite with no barrier, which may be too easy, the precursor alone first goes on depositing at 450 °C in rev-vdW-DF2. Only bare C atoms and chains become graphite, so any other fragments can jam the face, and delay that by over 100 K. Near or below the simulated amounts of Si* and SiCl*, DFT's layers rebuild the face or react, so their saturation is unsure, and a real face may go on reacting.", "rev-vdW-DF2": {"outcomes": {"50 to 150 °C": "no growth of Ni2Si", "175 to 200 °C": "no growth of Ni2Si, with solid C favoured", "225 to 650 °C": "no growth of Ni2Si, with solid SiC favoured"}, "°C": [100, 150, 200, 250, 300, 350, 400], "Ni in a cycle": [0, 0, 0.01, 0, 0, 0, 0], "Si in a cycle": [0, 0, 0.043, 0, 0, 0, 0], "Ni from the precursor alone, with no sink for its carbon": [0, 0, 0, 0, 0, 0, 0], "Ni from the precursor alone, if its residues can form solids, and its carbon graphite, with no barrier": [0, 0, 0, 0, 0, 0, 0.022], "still_changing_in_the_last_cycle": "200, 450 and 625 °C", "C left in broken ligands by its first dose": [15, 15, 15, 14, 15, 18, 19], "at_400_°C_where_the_cycles_give_no_growth": {"left_on_each_nm2": {"Si*": 20, "CHCHC*": 2.9, "C2*": 2.5, "cyclo[CCCHCHCH]*": 0.57}, "most_limiting_step": "CHC* + H* → C2H2*, in the dose and purge of SiH3Cl. Its barrier on the bare face is 0.50 eV. Made ten times faster both ways, it raises the growth a few cycles later from 0.0011 to 0.0029, the most of 16 tried that pile up no residue. Over the last 20 of 200 more cycles the mean growth is 0.0083 with that haste, and 0.00087 without."}}, "r²SCAN+rVV10": {"outcomes": {"50 to 100 °C": "no growth of Ni2Si", "125 °C": "no growth of Ni2Si, with solid SiC favoured", "150 to 225 °C": "no growth of Ni2Si, with solid C favoured", "250 to 650 °C": "no growth of Ni2Si, with solid SiC favoured"}, "°C": [100, 150, 200, 250, 300, 350, 400], "Ni in a cycle": [0, 0, 0, 0, 0, 0, 0], "Si in a cycle": [0, 0, 0, 0, 0, 0, 0], "Ni from the precursor alone, with no sink for its carbon": [0, 0, 0, 0, 0.0071, 0, 0], "Ni from the precursor alone, if its residues can form solids, and its carbon graphite, with no barrier": [0, 0, 0, 0, 0.007, 0, 0.0067], "C left in broken ligands by its first dose": [12, 13, 13, 12, 15, 15, 14], "at_400_°C_where_the_cycles_give_no_growth": {"left_on_each_nm2": {"Si*": 21, "CHCHC*": 4.0, "C2*": 1.3, "cyclo[CCCHCHCH]*": 0.29}, "most_limiting_step": "CHC* + H* → C2H2*, in the dose and purge of SiH3Cl. Its barrier on the bare face is 0.50 eV. Made ten times faster both ways, it raises the growth a few cycles later from 0.0017 to 0.0027, the most of 14 tried that pile up no residue. Over the last 20 of 200 more cycles the mean growth is 0.0022 with that haste, and 0.001 without."}}, "optB88-vdW": {"outcomes": {"50 to 150 °C": "no growth of Ni2Si", "175 °C": "no growth of Ni2Si, with solid C favoured", "200 to 650 °C": "no growth of Ni2Si, with solid SiC favoured"}, "°C": [100, 150, 200, 250, 300, 350, 400], "Ni in a cycle": [0, 0, 0, 0, 0, 0, 0], "Si in a cycle": [0, 0, 0, 0, 0, 0, 0], "Ni from the precursor alone, with no sink for its carbon": [0, 0, 0, 0, 0.0051, 0, 0], "Ni from the precursor alone, if its residues can form solids, and its carbon graphite, with no barrier": [0, 0, 0, 0, 0.0054, 0.0065, 0.025], "C left in broken ligands by its first dose": [15, 15, 14, 14, 16, 20, 18], "at_400_°C_where_the_cycles_give_no_growth": {"left_on_each_nm2": {"Si*": 19, "C2*": 1.9, "cyclo[CCCHCHCH]*": 1.7, "CHCHC*": 1.6}, "most_limiting_step": "None was found within a few cycles, but making CHCHC* → CHC* + CH* ten times faster both ways helps later. Over the last 20 of 200 more cycles the mean growth is 0.00071 with that haste, and 0.0003 without. No other step was followed so long."}}, "RPBE": {"outcomes": {"50 to 575 °C": "no growth of Ni2Si", "600 to 650 °C": "no growth of Ni2Si, with solid SiC favoured"}, "°C": [100, 150, 200, 250, 300, 350, 400], "Ni in a cycle": [0, 0, 0, 0, 0, 0, 0], "Si in a cycle": [0, 0, 0, 0, 0, 0, 0], "Ni from the precursor alone, with no sink for its carbon": [0, 0, 0, 0, 0, 0, 0], "Ni from the precursor alone, if its residues can form solids, and its carbon graphite, with no barrier": [0, 0, 0, 0, 0, 0, 0], "C left in broken ligands by its first dose": [0, 0, 0, 0, 0, 0, 0], "at_400_°C_where_the_cycles_give_no_growth": {"left_on_each_nm2": {"Si*": 17}, "most_limiting_step": "NiCp2* → Ni(cyclo[CCHCHCHCH])(Cp)* + H*, in the dose and purge of NiCp2. Its barrier on the bare face is 1.12 eV. Made ten times faster both ways, it raises the growth a few cycles later from 7.3e-05 to 0.00056, the most of 20 tried that pile up no residue. Over the last 20 of 200 more cycles the mean growth is 0.00046 with that haste, and 7.1e-05 without."}}, "rev-vdW-DF2, if every adsorbate crowds every other": {"50 to 500 °C": "no growth of Ni2Si", "525 °C": "no growth of Ni2Si; the precursor by itself deposits more if its residues can form Ni3C (which is unstable to its elements at 300 °C, and so stands for an impure film)", "550 to 575 °C": "no growth of Ni2Si", "600 to 650 °C": "no growth of Ni2Si; the precursor by itself deposits more if its residues can form Ni3C (which is unstable to its elements at 300 °C, and so stands for an impure film)"}, "rev-vdW-DF2, if a metal atom can join or leave the film with one halogen, as at a kink": {"50 to 150 °C": "no growth of Ni2Si", "175 to 200 °C": "no growth of Ni2Si, with solid C favoured", "225 to 650 °C": "no growth of Ni2Si, with solid SiC favoured"}}, "one_simulated_cycle": {"about": "Cycle 100 of rev-vdW-DF2's simulation at 400 °C, on each nm². Only the largest amounts are given.", "doses": [{"dose": "NiCp2", "gases_given_off_less_taken_up": {}, "left_after_its_purge": {"Si*": 20, "CHCHC*": 2.9, "C2*": 2.5, "cyclo[CCCHCHCH]*": 0.57}, "change_in_solids": {}}, {"dose": "SiH3Cl", "gases_given_off_less_taken_up": {"H2(g)": 0.005}, "left_after_its_purge": {"Si*": 20, "CHCHC*": 2.9, "C2*": 2.5, "cyclo[CCCHCHCH]*": 0.57}, "change_in_solids": {}}]}, "simulated_window_up_to_400_°C": {"rev-vdW-DF2": "none", "r²SCAN+rVV10": "none", "optB88-vdW": "none", "RPBE": "none", "agreement": "No functional has one.", "rev-vdW-DF2, if every adsorbate crowds every other": "none", "rev-vdW-DF2, if a metal atom can join or leave the film with one halogen, as at a kink": "none"}}